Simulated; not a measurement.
{"formula": "ZrV2", "space_group": "P6_3/mmc", "property": "plasma frequency and Fermi velocity", "method": {"name": "r²SCAN", "program": "The DFT code and BoltzTraP2 26.3.1", "known_error": "In our tests on 28 metals, its plasma frequencies missed the measured ones by 13% in the median and were mostly too high, most of all in the magnets Fe and FeSn, at 1.7 and 2.6 times the measured."}, "notes": ["BoltzTraP2 interpolated the bands from 520 irreducible k-points. The sums over the Fermi surface are at 300 K, without spin–orbit coupling. The plasma frequency is Drude's, unscreened. All electrons are taken to have one mean free path λ, which isn't calculated. Correlations that make electrons heavier are left out.", "These are the figures of the magnetic order that is given, and can change much with that order.", "The remaining notes are on the crystal's structure and ground state.", "r²SCAN can give a metal moments that are too large, or that the real one lacks, and can choose the wrong order."], "caution": "The crystal's structure or ground state is in some doubt; see the notes after the results.", "structure": {"cell": {"a": 5.211, "c": 8.687}, "sites": [["Zr", "4f", "1/3", "2/3", 0.0649], ["V", "2a", 0, 0, 0], ["V", "6h", 0.8328, 0.6656, 0.25]], "relaxed_in": "r²SCAN", "starting_structure": "a calculated one from the Materials Project"}, "values": {"plasma_frequency_eV": 2.89, "rms_fermi_velocity_1e5_m_per_s": 2.19, "resistivity_times_mean_free_path_1e-16_ohm_m2": 14.6, "lowest_plasma_frequency_eV": 2.46, "highest_plasma_frequency_eV": 3.08, "resistivity_times_mean_free_path_along_best_axis_1e-16_ohm_m2": 13.4, "resistivity_times_mean_free_path_along_worst_axis_1e-16_ohm_m2": 17.7, "spin_polarisation_of_current_percent": 26}, "ground_state": {"method": "r²SCAN", "program": "dft", "energy_above_hull_meV_per_atom": 48, "magnetic_order": "ferrimagnetic", "kind_of_order_is_decided_in_this_method": false}, "notes_on_the_results": {"notes": ["The plasma frequency is 3.08 eV in the ab plane and 2.46 along c, with a root mean square of 2.89.", "The resistivity times λ is 13.4 × 10⁻¹⁶ Ω m² in the ab plane and 17.7 along c, with a harmonic mean of 14.6.", "The mean plasma frequency is 2.29 eV for the majority spin and 1.76 eV for the minority spin, which add in squares. In these sums the two spins have 0.46 and 0.68 states per eV and atom, with root-mean-square velocities of 2.74 and 1.72 × 10⁵ m/s. With one relaxation time, the current's spin polarisation is 26%, in favour of the majority spin.", "The remaining notes are on the crystal's structure and ground state.", "The magnetic order is undecided, since the lowest states are too close to rank with confidence."]}, "run_times": {"this_property": ["r²SCAN single point with band energies, 7 runs (12 atoms, 600 k-points, spin-polarised): from 32 s (bands at 48 k-points) to 52 s (bands at 520 k-points) on 16 vCPUs (AMD EPYC), summing to 5.3 min.", "BoltzTraP2, band interpolation and Boltzmann transport, 4 runs (12 atoms, 26 bands): from 7 s (48 irreducible k-points) to 12 s (520 irreducible k-points) on 4 vCPUs (AMD EPYC), summing to 33 s.", "Together these used 87 vCPU-minutes."]}}